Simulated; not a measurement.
{"formula": "La2ThTaO6Cl3", "space_group": "Pm", "property": "orbital make-up of the electronic states", "method": {"name": "r²SCAN, with Löwdin's projections of the states", "program": "our DFT code", "known_error": "In our tests on 61 crystals, our DFT code and VASP agreed within 0.05 eV on a centre and 1 point on a share nine times in ten, but another choice of orbitals often changes a share by 10 to 60% of itself, and typically moves a centre by 0.1 eV, or by 0.3 for an early metal's d and 0.7 for a metal's p."}, "notes": ["Our DFT code projects the states on free atoms' orbitals, made orthogonal by Löwdin's method, and our own script averages over energy, so counts and shares are approximate.", "A shell's centre is the mean energy of the middle 80% of its filled states, over all its element's atoms, and its marks are the means around their 10% and 90% points. Its count includes its share of the bonds, so a formally empty shell has one too.", "What a shell has below the lowest energy that is counted, as in the 2s bands of N, O and F, is left out, so its count can be short.", "Energies are from the valence-band top, and states are counted down to −12 eV. A shell may have gaps between its marks, so its centre is a mean and needn't be a level. Weight in a distant band can pull a mark far out, and the centre too.", "The shares of the highest filled and the lowest empty state are means over any states that are degenerate with them. Those within 0.3 eV can differ, since a flatter band nearby can outweigh that state.", "In reality the 5f states of Th are much changed by spin–orbit coupling and by correlation, which are left out, so their figures are only a rough guide.", "The rest of the states lies in shells that aren't named, such as most elements' outer s, or in no orbital, as between the atoms. Most metals' empty p shells aren't projected on, so their neighbours' counts and shares take in part of that weight.", "The d shells of La and Th are wide enough to take in part of the neighbours' states, so their weight in the filled states can be too high.", "The f shell of La is empty in the free atom, so its count is mixed in from other states, and its weight in the filled states depends much on the projection.", "The f shell of Th is empty in the free atom, so its count is mixed in from other states, and its weight in the filled states depends much on the projection.", "These states are calculated without spin–orbit coupling, which would split Ta 5d, Th 5f and Th 6d.", "The remaining notes are on the crystal's structure and ground state.", "In a wide-gap oxide of Ti, V, Nb, Ta, Mo or W, the gap in r²SCAN is typically 0 to 15% below the measured edge of absorption, by our tests."], "structure": {"cell": {"a": 9.377, "b": 5.465, "c": 9.391, "beta": 119.49}, "sites": [["La", "1a", 0, 0, 0], ["La", "1a", 0.2255, 0, 0.5066], ["La", "1a", 0.5008, 0, 0.285], ["La", "1b", 0.5861, 0.5, 0.678], ["Th", "1b", 0.3243, 0.5, 0.9218], ["Th", "1b", 0.8256, 0.5, 0.181], ["Ta", "1a", 0.5738, 0, 0.929], ["Ta", "1b", 0.2414, 0.5, 0.2602], ["O", "2c", 0.0616, 0.2703, 0.2285], ["O", "2c", 0.2733, 0.2697, 0.1128], ["O", "2c", 0.3831, 0.2654, 0.4324], ["O", "2c", 0.4295, 0.2376, 0.7599], ["O", "2c", 0.5426, 0.2396, 0.0724], ["O", "2c", 0.7517, 0.2372, 0.966], ["Cl", "1a", 0.1504, 0, 0.7866], ["Cl", "1a", 0.7154, 0, 0.6504], ["Cl", "1a", 0.8548, 0, 0.3489], ["Cl", "1b", 0.0975, 0.5, 0.5473], ["Cl", "1b", 0.6744, 0.5, 0.4028], ["Cl", "1b", 0.961, 0.5, 0.8338]], "relaxed_in": "r²SCAN", "starting_structure": "a calculated one from the Materials Project"}, "values": {"filled_shells": {"La 5d": {"electrons_per_atom": 1.1, "centre_eV": -2.48, "lower_mark_eV": -3.9, "upper_mark_eV": -0.9}, "La 4f": {"electrons_per_atom": 0.2, "centre_eV": -1.44, "lower_mark_eV": -3.2, "upper_mark_eV": -0.5}, "Th 6d": {"electrons_per_atom": 1.4, "centre_eV": -2.93, "lower_mark_eV": -4.1, "upper_mark_eV": -1.1}, "Th 5f": {"electrons_per_atom": 0.6, "centre_eV": -1.77, "lower_mark_eV": -3.5, "upper_mark_eV": -0.6}, "Ta 5d": {"electrons_per_atom": 2.3, "centre_eV": -3.48, "lower_mark_eV": -4.1, "upper_mark_eV": -1.9}, "O 2p": {"electrons_per_atom": 4.8, "centre_eV": -1.98, "lower_mark_eV": -3.9, "upper_mark_eV": -0.5}, "Cl 3p": {"electrons_per_atom": 5.4, "centre_eV": -1.69, "lower_mark_eV": -3.3, "upper_mark_eV": -0.6}}, "shares_within_0.3_eV_of_the_valence_band_top_percent": {"O 2p": 68, "Cl 3p": 26, "La 5d": 1, "La 4f": 1, "Th 5f": 1, "the rest": 2}, "shares_within_0.3_eV_of_the_conduction_band_bottom_percent": {"Ta 5d": 35, "Th 5f": 29, "La 4f": 12, "O 2p": 7, "La 5d": 5, "Th 6d": 5, "Cl 3p": 1, "the rest": 5}, "shares_of_the_highest_filled_state_percent": {"O 2p": 58, "Cl 3p": 38, "La 4f": 1, "the rest": 2}, "shares_of_the_lowest_empty_state_percent": {"Ta 5d": 51, "Th 6d": 10, "Th 5f": 10, "La 4f": 7, "La 5d": 6, "O 2p": 6, "Cl 3p": 1, "the rest": 8}}, "ground_state": {"method": "r²SCAN", "program": "our DFT code", "energy_above_hull_meV_per_atom": 0, "magnetic_order": "none"}, "notes_on_the_results": {"notes": ["r²SCAN puts the empty f levels of La and Th too low, so their share of the lowest empty states can be too high."]}, "run_times": {"this_property": ["Our DFT code, r²SCAN single point with density of states (26 atoms, 45 k-points, 490-point k-mesh for the density of states): 1.8 min on 16 vCPUs (AMD EPYC)."]}}